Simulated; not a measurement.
{"title": "The residual resistivity of CuAl2 (θ phase) with vacancies on sites of Cu, 6.2 for each 100 of all its sites, which is 19% of its Cu sites", "composition, at.%": {"Cu": 28.9, "Al": 71.1}, "the perfect crystal": "CuAl2 (θ phase), I4/mcm (140)", "series": ["The residual resistivity of CuAl2 (θ phase) with vacancies on sites of Cu", "The residual resistivity of CuAl2 (θ phase) with defects, about 6 for each 100 of all the crystal's sites", "The residual resistivity of aluminides with vacancies on sites of the other element, about 6 for each 100 of all the crystal's sites"], "method": "The Kubo–Greenwood formula, summed by our own script on the levels and velocities of plane-wave PAW DFT in VASP 6.6.1, in r²SCAN, PBEsol and LDA, all on structures that PBEsol relaxed at 400 eV on 2×2×2 k-points. Each method has one self-consistent run on each cell, on 8 other inequivalent k-points, at 400 eV, with a Gaussian smearing of 0.1 eV and the PBE PAW datasets Al and Cu. The runs have no spin, and no moments were tried. A periodic cell conducts perfectly by itself, so each one's conductivity, as a mean over directions, was summed with an added scattering rate η of 0.1 to 0.5 eV (a Lorentzian's half width), and fitted to 1/(ρ + aη) + cη. The result is the cells' mean ρ, and the extrapolation is our own. The atoms are at rest, so it leaves out phonons, as well as grain boundaries, surfaces, spin–orbit coupling and localisation beyond the cell.", "structures found by": "Three supercells of different shapes each had 70 Cu and 140 Al sites. In each, 13 random Cu atoms were taken out. Each cell was shaken and relaxed on the learned potential PET-MAD, and PBEsol then relaxed its atoms and its cell. The disorder is frozen in, and wasn't annealed. We didn't calculate whether the crystal would hold so much, or would hold it in this form, so a real film may instead have other defects, clusters or a second phase.", "our tests": "We compared about 680 of our results with about 3 defects for each 100 sites, in PBEsol, with the dilute limit by another method and program, which they needn't match exactly. In hosts with ample carriers, about 530 defects with no spin gave a median of 0.99 times that limit, with four fifths between 0.78 and 1.22 times, and all between 0.3 and 2.5. Another 70 weak scatterers, whose limit is under 5 µΩ·cm, gave 0.8 to 2.3 times, and 34 that were run with spin 0.2 to 1.9. In semimetals and other hosts with few carriers, 46 gave 0.1 to 3.3 times. That leaves out the cases that we call unresolved and ten whose guests lay in another place, and no larger amount was compared. The functionals share these errors, so their spread is no bound on them.", "lab check": "This method narrowly passed its lab check on crystals. r²SCAN (or PBEsol, for three with moments) was off by a factor of 1.32 on average, where our limit for passing is 1.35, against the measured residual resistivities of 21 crystals with 2 to 26% of vacancies or solutes. It gave 0.6 to 1.3 times the measured value, but 3.5 times for one nitride whose perfect crystal is unstable. It put in the right order all ten pairs that differ only in amount, and whose measured values differ by over 20%. None had interstitials or exchanged atoms, and none was of NiAl, TiN, Ru, Mo, Rh or Ir.", "results": {"r²SCAN": {"the residual resistivity, in µΩ·cm": 11.2, "the same from each cell alone, µΩ·cm": [13.8, 9.8, 10.1], "the same from η of 0.2 to 0.6 eV, µΩ·cm": 12.6, "the same for the perfect crystal, which should give zero, µΩ·cm": 0.8, "states at the Fermi level, per eV and atom": 0.35, "the perfect crystal's states there": 0.29}, "PBEsol": {"the residual resistivity, in µΩ·cm": 10.3, "the same from each cell alone, µΩ·cm": [12.8, 9.3, 8.9], "the same from η of 0.2 to 0.6 eV, µΩ·cm": 11.5, "the same for the perfect crystal, which should give zero, µΩ·cm": 0.7, "states at the Fermi level, per eV and atom": 0.37, "the perfect crystal's states there": 0.31}, "LDA": {"the residual resistivity, in µΩ·cm": 10.1, "the same from each cell alone, µΩ·cm": [12.5, 9.1, 8.7], "the same from η of 0.2 to 0.6 eV, µΩ·cm": 11.2, "the same for the perfect crystal, which should give zero, µΩ·cm": 0.7, "states at the Fermi level, per eV and atom": 0.37, "the perfect crystal's states there": 0.31}}, "the methods' range, as % of their mean": 10, "the resistivity over the number of defects for each 100 of all the sites, µΩ·cm": {"r²SCAN": 1.8, "PBEsol": 1.7, "LDA": 1.6}, "each element's rough share of the states at the Fermi level within the atoms' spheres, in r²SCAN, %": {"Cu": 49, "Al": 51}, "the relaxed cells, in PBEsol": {"density, g/cm³": 4.15, "the perfect crystal's density, g/cm³": 4.49, "swelling over the perfect crystal with as many sites, % by volume (unsure by 0.5 points or more)": -2.6, "the largest principal strain of any cell against the perfect crystal, at equal volumes, % (unsure by up to 2 points)": 1.4, "rms move of the atoms from their sites, Å": 0.07, "shortest and typical distance from an atom of the first element to the nearest of the second, Å": {"Cu–Cu": [2.38, 2.42], "Cu–Al": [2.45, 2.52], "Al–Al": [2.67, 2.71]}}, "the first cell": {"vectors, Å": [[-11.895, -5.819, 4.725], [-6.006, 11.7, -4.789], [-3.047, -8.877, -12.165]], "atoms, Å": [["Al", -17.02, -2.13, -9.75], ["Al", -16.06, -6.86, -7.34], ["Al", -16.0, -5.04, -9.83], ["Al", -17.02, -4.01, -7.36], ["Al", -13.99, 0.82, -12.14], ["Al", -12.91, -4.07, -9.77], ["Al", -12.93, -2.03, -12.13], ["Al", -13.93, -1.03, -9.74], ["Al", -4.99, -7.9, -9.81], ["Al", -10.02, -0.95, -12.11], ["Al", -10.1, 0.94, -14.61], ["Al", -10.96, 1.82, -12.07], ["Al", -13.98, -5.06, -7.38], ["Al", -13.02, -9.78, -5.0], ["Al", -12.96, -7.87, -7.38], ["Al", -14.02, -6.93, -4.93], ["Al", -11.03, -2.04, -9.73], ["Al", -9.99, -6.82, -7.35], ["Al", -10.09, -5.01, -9.77], ["Al", -11.03, -3.99, -7.34], ["Al", -8.01, 0.9, -12.08], ["Al", -7.04, -4.04, -9.77], ["Al", -7.04, -2.04, -12.11], ["Al", -7.99, -1.02, -9.69], ["Al", -7.98, -5.04, -7.28], ["Al", -12.96, 1.79, -9.76], ["Al", -6.92, -7.98, -7.37], ["Al", -7.97, -6.87, -4.93], ["Al", -5.11, -2.14, -9.69], ["Al", -10.0, 4.71, -12.09], ["Al", -4.04, -5.05, -9.74], ["Al", -4.99, -3.99, -7.3], ["Al", -11.02, -7.94, -4.94], ["Al", -15.94, -1.02, -7.38], ["Al", -15.93, 0.81, -9.75], ["Al", -17.0, 1.93, -7.33], ["Al", -14.0, 0.84, -7.29], ["Al", -12.94, -3.94, -4.96], ["Al", -12.94, -2.11, -7.32], ["Al", -14.0, -0.97, -4.9], ["Al", -11.02, 3.69, -9.67], ["Al", -9.95, -1.01, -7.32], ["Al", -9.99, 0.88, -9.71], ["Al", -11.01, 1.94, -7.28], ["Al", -2.12, -5.01, -7.33], ["Al", -7.05, 1.82, -9.72], ["Al", -7.1, 3.71, -12.12], ["Al", -8.07, 4.77, -9.72], ["Al", -11.0, -2.08, -4.87], ["Al", -9.91, -6.82, -2.54], ["Al", -9.94, -5.01, -4.93], ["Al", -10.97, -3.88, -2.5], ["Al", -8.03, 0.87, -7.25], ["Al", -6.9, -4.01, -4.88], ["Al", -6.93, -2.12, -7.26], ["Al", -8.0, -0.98, -4.86], ["Al", -17.01, -2.08, -4.92], ["Al", -4.0, -1.09, -7.33], ["Al", -15.97, -5.04, -4.99], ["Al", -5.07, 1.93, -7.31], ["Al", -5.02, -2.07, -4.86], ["Al", -9.98, 4.89, -7.32], ["Al", -4.0, -5.02, -4.85], ["Al", -4.98, -3.91, -2.47], ["Al", -14.0, -4.97, -2.51], ["Al", -18.92, 1.93, -4.98], ["Al", -12.96, -7.92, -2.56], ["Al", -2.08, -0.97, -4.88], ["Al", -17.0, 3.81, -4.91], ["Al", -15.95, -0.89, -2.55], ["Al", -15.93, 0.88, -4.92], ["Al", -16.97, 1.93, -2.48], ["Al", -7.92, -4.97, -2.47], ["Al", -12.89, 2.0, -4.93], ["Al", -12.9, 3.88, -7.33], ["Al", -13.96, 4.93, -4.91], ["Al", -13.98, 0.94, -2.5], ["Al", -12.89, -3.79, -0.15], ["Al", -12.9, -2.0, -2.51], ["Al", -13.97, -0.83, -0.1], ["Al", -10.97, 3.88, -4.85], ["Al", -9.9, -0.91, -2.5], ["Al", -9.9, 0.91, -4.86], ["Al", -10.95, 2.04, -2.46], ["Al", -7.98, 6.76, -7.21], ["Al", -6.9, 2.04, -4.87], ["Al", -6.98, 3.84, -7.29], ["Al", -7.92, 4.98, -4.9], ["Al", -10.95, -1.93, -0.06], ["Al", -15.9, 4.96, -2.53], ["Al", -9.88, -4.91, -0.11], ["Al", -10.97, -3.78, 2.31], ["Al", -7.98, 0.98, -2.43], ["Al", -6.87, -3.81, -0.09], ["Al", -6.9, -2.0, -2.43], ["Al", -7.95, -0.85, -0.04], ["Al", -5.06, 4.02, -4.86], ["Al", -3.93, -0.91, -2.46], ["Al", -3.96, 0.94, -4.87], ["Al", -5.05, 2.11, -2.46], ["Al", -2.04, 0.97, -2.44], ["Al", -7.0, 7.95, -4.83], ["Al", -0.96, -2.01, -2.44], ["Al", -1.98, -0.94, -0.01], ["Al", -13.96, 6.82, -2.44], ["Al", -12.95, 2.1, -0.09], ["Al", -12.89, 3.87, -2.48], ["Al", -17.02, -3.98, -12.2], ["Al", -4.89, -1.95, 0.0], ["Al", -9.86, 5.02, -2.46], ["Al", -9.9, 6.85, -4.81], ["Al", -10.88, 7.91, -2.42], ["Al", -13.91, -4.98, -12.16], ["Al", -12.91, -9.67, -9.83], ["Al", -9.86, 1.06, -0.03], ["Al", -13.83, -6.78, -9.79], ["Al", -7.94, 6.92, -2.4], ["Al", -6.97, 2.09, 0.0], ["Al", -6.92, 4.06, -2.41], ["Al", -11.02, -3.94, -12.12], ["Al", -16.89, 3.97, -0.07], ["Al", -4.04, 5.03, -2.42], ["Al", -15.87, 1.08, -0.04], ["Al", -8.09, -0.93, -14.54], ["Al", -11.0, -7.7, -9.78], ["Al", -15.97, -1.02, -12.2], ["Al", -9.92, -10.82, -9.79], ["Al", -11.02, -9.76, -7.35], ["Al", -8.05, -4.91, -12.19], ["Al", -6.93, -9.83, -9.78], ["Al", -3.9, 1.05, -0.03], ["Al", -7.95, -6.82, -9.8], ["Al", -17.0, -7.81, -9.87], ["Al", -4.1, -6.91, -12.16], ["Al", -12.89, -1.9, 2.31], ["Al", -5.11, -3.98, -12.1], ["Al", -14.03, -10.83, -7.44], ["Al", -18.99, -4.0, -9.87], ["Al", -19.0, -2.1, -12.24], ["Al", -20.02, -1.09, -9.85], ["Cu", -17.98, -5.92, -8.61], ["Cu", -14.98, -3.0, -10.98], ["Cu", -14.95, -3.06, -8.56], ["Cu", -12.01, -0.07, -13.32], ["Cu", -15.01, -8.87, -6.14], ["Cu", -11.99, -5.94, -6.18], ["Cu", -9.04, -2.95, -10.98], ["Cu", -9.0, -3.06, -8.5], ["Cu", -8.97, -8.88, -6.15], ["Cu", -14.95, 2.84, -8.52], ["Cu", -5.99, -5.95, -8.54], ["Cu", -5.95, -6.02, -6.04], ["Cu", -17.99, -0.06, -8.58], ["Cu", -17.96, -0.12, -6.17], ["Cu", -15.0, -3.01, -6.15], ["Cu", -14.93, -2.99, -3.74], ["Cu", -11.98, -0.1, -8.52], ["Cu", -11.95, -0.08, -6.09], ["Cu", -8.99, 2.84, -8.52], ["Cu", -11.97, -5.92, -3.73], ["Cu", -11.94, -5.87, -1.33], ["Cu", -8.98, -3.0, -6.08], ["Cu", -8.91, -3.0, -3.67], ["Cu", -6.01, -0.13, -8.51], ["Cu", -5.98, -0.04, -6.07], ["Cu", -11.92, 5.83, -6.11], ["Cu", -3.03, -3.02, -6.13], ["Cu", -2.99, -2.97, -3.67], ["Cu", -6.05, 5.81, -8.43], ["Cu", -14.95, 2.89, -6.12], ["Cu", -14.93, 2.93, -3.72], ["Cu", -14.96, -2.86, -1.34], ["Cu", -3.02, 2.98, -3.65], ["Cu", -11.95, 0.0, -3.7], ["Cu", -11.92, 0.04, -1.29], ["Cu", -8.96, 2.92, -6.06], ["Cu", -8.92, 2.98, -3.65], ["Cu", -11.93, -5.8, 1.06], ["Cu", -11.92, -5.8, 3.51], ["Cu", -8.94, -2.89, -1.27], ["Cu", -8.9, -2.86, 1.14], ["Cu", -5.98, -0.01, -3.66], ["Cu", -5.94, 0.08, -1.25], ["Cu", -8.99, 8.8, -6.02], ["Cu", -14.95, 2.97, -1.29], ["Cu", -11.94, 5.91, -3.66], ["Cu", -11.92, 5.88, -1.24], ["Cu", -11.9, 0.13, 1.12], ["Cu", -14.98, -8.78, -8.62], ["Cu", -8.92, 3.01, -1.23], ["Cu", -5.99, 6.01, -3.65], ["Cu", -11.98, -11.72, -8.62], ["Cu", -12.0, -11.83, -6.21], ["Cu", -8.96, -8.81, -10.99], ["Cu", -9.01, -8.82, -8.57], ["Cu", -3.02, 3.01, -1.2], ["Cu", -9.05, 2.8, -13.35]]}, "run_times": ["relaxations with the learned potential PET-MAD, and not DFT, 4 runs (197 to 210 atoms): 39 to 49 s each on 4 vCPUs (AMD EPYC).", "PBEsol relaxation, in VASP, 4 runs (197 to 210 atoms): 405 to 2,818 s each on 32 vCPUs (AMD EPYC, Intel Xeon).", "r²SCAN single point with optical matrix elements, in VASP, 6 runs (197 to 210 atoms): 1,344 to 3,241 s each on 32 vCPUs (AMD EPYC, Intel Xeon).", "PBEsol single point with optical matrix elements, in VASP, 6 runs (197 to 210 atoms): 1,406 to 1,893 s each on 32 vCPUs (AMD EPYC, Intel Xeon).", "LDA single point with optical matrix elements, in VASP, 6 runs (197 to 210 atoms): 1,351 to 1,881 s each on 32 vCPUs (AMD EPYC)."]}